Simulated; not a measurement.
{"formula": "Ba2CuZnMn2F14", "space_group": "C2/c", "property": "Bader charges", "method": {"name": "r²SCAN+U (U = 3 eV on Cu and 1.7 eV on Mn), with Bader's analysis of the density", "program": "our DFT code", "known_error": "In our tests on over 100 crystals, our DFT code's and VASP's mean charges of an element differed by 0.01 e in the median, and by about 0.3 e at most, in perchlorates, where our DFT code's match a calculation with all the electrons."}, "notes": ["Sites are numbered by element in the order of the structure's list, and are given only where an element's atoms differ by 0.05 e or more.", "A Bader charge is not an oxidation state: in a salt it's usually smaller, and in an alloy it also counts how the atoms share the space.", "Our own script averages the atoms' charges, and gives any maximum of the density on a bond between two like atoms of a non-metal or metalloid to those atoms.", "The remaining notes are on the crystal's structure and ground state.", "In our tests on five chlorides and bromides, the gap in r²SCAN with a U was up to 1.5 eV too narrow. We have tested no fluoride, whose gap may be several eV too narrow.", "r²SCAN+U can choose the wrong magnetic order, or give one to a crystal that really has none.", "Where Cu is beyond divalent, the gap and the moments can be false: r²SCAN with a U gave both to LaCuO₃, whose films are paramagnetic metals (Wang et al., arXiv:2504.07369, 2025)."], "caution": "The crystal's structure or ground state is in some doubt; see the notes after the results.", "values": {"mean_charges_e": {"Ba": 1.76, "Cu": 1.44, "Zn": 1.55, "Mn": 2.03, "F": -0.76}, "charges_of_unlike_sites_e": {"F1": -0.72, "F2": -0.76, "F3": -0.77, "F4": -0.75, "F5": -0.76, "F6": -0.81, "F7": -0.73}, "mean_basin_volumes_Å3": {"Ba": 23.0, "Cu": 9.1, "Zn": 9.1, "Mn": 7.4, "F": 13.1}}, "structure": {"cell": {"a": 13.698, "b": 5.269, "c": 14.527, "beta": 93.05}, "sites": [["Ba", "8f", 0.1865, 0.4412, 0.1256], ["Cu", "4a", 0, 0, 0], ["Zn", "4e", 0, 0.9485, 0.25], ["Mn", "8f", 0.1183, 0.4936, 0.3747], ["F", "8f", 0.0044, 0.3962, 0.6624], ["F", "8f", 0.0481, 0.064, 0.127], ["F", "8f", 0.0774, 0.2969, 0.4907], ["F", "8f", 0.1133, 0.2171, 0.291], ["F", "8f", 0.1357, 0.2223, 0.9556], ["F", "8f", 0.1647, 0.2684, 0.7714], ["F", "8f", 0.2455, 0.4153, 0.4082]], "relaxed_in": "r²SCAN+U (U = 3 eV on Cu and 1.7 eV on Mn)", "starting_structure": "a calculated one from the Materials Project"}, "ground_state": {"method": "r²SCAN+U", "program": "our DFT code", "energy_above_hull_meV_per_atom": 22, "magnetic_order": "ferrimagnetic", "kind_of_order_is_decided_in_this_method": false}, "notes_on_the_results": {"notes": ["The remaining notes are on the crystal's structure and ground state.", "The magnetic order is undecided, since the lowest states are too close to rank with confidence."]}, "run_times": {"this_property": ["Our DFT code, r²SCAN+U single point with Bader charges (40 atoms, 80 k-points, spin-polarised): 2.6 min on 16 vCPUs (AMD EPYC)."]}}